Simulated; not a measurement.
{"formula": "Mg3ZnSe4", "space_group": "P-43m", "property": "dielectric response", "method": {"name": "r²SCAN perturbation theory for the field, and r²SCAN+rVV10 finite displacements for the vibrations, at 0 K", "program": "dft", "known_error": "In our tests against measurements, in r²SCAN, electronic permittivities of main-group and closed-shell compounds were typically 4% too high (65 crystals), and static ones under 20 were 4% off (85, mostly measured at room temperature)."}, "notes": ["The indices and the reflectance, at normal incidence, hold well below the gap and above the vibrations, and the polarisability is by Clausius and Mossotti's relation.", "Tensors have x along a and y in the plane of a and b, and a Born tensor is that of the atom at its site's listed position, with a row for each direction of the field.", "The listed frequencies are harmonic, at Γ and transverse, with each degenerate set given once. Stability away from Γ wasn't calculated.", "The static permittivity is for a cell that keeps its shape, so it leaves out any part from a piezoelectric strain.", "The remaining notes are on the crystal's structure and ground state.", "The gap in r²SCAN+rVV10 is typically 20 to 30% too narrow, by our tests."], "structure": {"cell": {"a": 5.857}, "sites": [["Mg", "3c", 0, 0.5, 0.5], ["Zn", "1a", 0, 0, 0], ["Se", "4e", 0.2434, 0.2434, 0.2434]], "relaxed_in": "r²SCAN+rVV10", "starting_structure": "a calculated one from the Alexandria database"}, "values": {"static_permittivity": 7.28, "electronic_permittivity": 4.7, "ionic_permittivity": 2.58, "refractive_index": 2.17, "principal_refractive_indices": [2.168, 2.168, 2.168], "birefringence": 0.0, "reflectance_below_the_gap": 0.136, "electronic_polarisability_Å3_per_formula_unit": 26.5, "static_permittivity_tensor": [[7.28, 0, 0], [0, 7.28, 0], [0, 0, 7.28]], "electronic_permittivity_tensor": [[4.7, 0, 0], [0, 4.7, 0], [0, 0, 4.7]], "born_charges_e": [{"site": "Mg", "mean": 1.9, "tensor": [[1.62, 0, 0], [0, 2.04, 0], [0, 0, 2.04]]}, {"site": "Zn", "mean": 2.03}, {"site": "Se", "mean": -1.93, "tensor": [[-1.93, -0.12, -0.12], [-0.12, -1.93, -0.12], [-0.12, -0.12, -1.93]]}], "infrared_active_frequencies_cm-1": [77, 192, 279, 313], "permittivity_that_each_adds": [0.04, 0.78, 1.47, 0.29], "other_optical_frequencies_cm-1": [81, 177, 181, 278], "highest_polar_longitudinal_frequency_cm-1": 343}, "ground_state": {"method": "r²SCAN+rVV10", "program": "dft", "energy_above_hull_meV_per_atom": 31, "magnetic_order": "none"}, "notes_on_the_results": {"notes": ["Of the 2.58 that the ions add to the mean permittivity, 1.47 comes from the vibration at 279 cm⁻¹ (kinetic energy 76% Mg and 24% Se), 0.78 from that at 192 cm⁻¹ (52% Zn and 48% Se) and 0.29 from that at 313 cm⁻¹ (95% Mg). The polar vibrations' mean frequency, weighted by what each adds and taken over inverse squares, is 243 cm⁻¹. That leaves out those under 192 cm⁻¹, which together add only 0.04.", "The lowest optical vibration's kinetic energy is 55% Se, 31% Zn and 13% Mg, and the highest one's 95% Mg."]}, "run_times": {"this_property": ["r²SCAN+rVV10 finite-difference Γ-point phonons with their ground state (8 atoms, 5×5×5 k-mesh): 3.2 min on 4 vCPUs (Intel Xeon Platinum 8259CL).", "r²SCAN DFPT permittivity and Born charges with their ground state (8 atoms, 5×5×5 k-mesh, 5×5×5 k-mesh for the density and further k-points of its own for the field's response): 39 s on 4 vCPUs (Intel Xeon Platinum 8259CL).", "Together these used 16 vCPU-minutes."]}}